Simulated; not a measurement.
{"formula": "C14H8Br2F2O2", "space_group": "P2_1/c", "property": "effective masses", "method": {"name": "r²SCAN+rVV10 without spin–orbit coupling or phonons, as the bare bands' conductivity masses, averaged over each edge's carriers at 300 K", "program": "The DFT code and BoltzTraP2 26.3.1"}, "notes": ["A carrier's mass is the harmonic mean over directions.", "The distance to the next band is the least at one k-point, among the states within 0.1 eV of the edge.", "A density-of-states mass gives the effective density of states at 300 K, and can lie under the conductivity mass where a band isn't parabolic.", "Coordinates of k are in the reciprocal axes of the conventional cell.", "The remaining notes are on the crystal's structure and ground state.", "In a crystal of molecules, the gap in r²SCAN+rVV10 was typically 35 to 45% narrower than by G₀W₀ in our tests."], "caution": "Some of these results are doubtful; see the notes after them.", "structure": {"cell": {"a": 3.956, "b": 5.605, "c": 28.905, "beta": 92.19}, "sites": [["C", "4e", -0.0046, 0.1611, 0.0922], ["C", "4e", 0.0522, 0.5973, 0.3622], ["C", "4e", 0.0685, 0.246, 0.1731], ["C", "4e", 0.0982, 0.5573, 0.4856], ["C", "4e", 0.1593, 0.1298, 0.5808], ["C", "4e", 0.2333, 0.0445, 0.6618], ["C", "4e", 0.2799, 0.5197, 0.1161], ["H", "4e", 0.0334, 0.1979, 0.2088], ["H", "4e", 0.1817, 0.0669, 0.8542], ["H", "4e", 0.1962, 0.0817, 0.5451], ["H", "4e", 0.4093, 0.6831, 0.1075], ["O", "4e", 0.132, -0.0007, 0.9412], ["Br", "4e", 0.4011, 0.6574, 0.2103], ["F", "4e", 0.297, 0.7363, 0.5015]], "relaxed_in": "r²SCAN+rVV10", "starting_structure": "a measured one from the Crystallography Open Database"}, "values": {"electron_mass_mₑ": 3.5, "electron_masses_by_direction_mₑ": {"along b": 1.5, "normal to the bc plane": 5.7, "along c": 42}, "electron_density_of_states_mass_mₑ": 5.2, "effective_density_of_conduction_states_at_300_K_per_cm3": 3e+20, "conduction_bottom_at": "near k = (0.5, 0.47, 0)", "distance_to_the_next_conduction_band_eV": 0.0, "hole_mass_mₑ": 13, "hole_masses_by_direction_mₑ": {"along a": 7.2, "normal to the ab plane": 16, "along b": 33}, "hole_density_of_states_mass_mₑ": 11, "effective_density_of_valence_states_at_300_K_per_cm3": 8.6e+20, "valence_top_at": "near k = (0.5, 0.47, 0)", "distance_to_the_next_valence_band_eV": 0.0}, "ground_state": {"method": "r²SCAN+rVV10", "program": "dft", "energy_above_hull_meV_per_atom": 342, "magnetic_order": "none"}, "notes_on_the_results": {"notes": ["Two bands meet at the valence top, to within 5 meV.", "A check of the slopes at some points suggests that the interpolation makes the holes about 8% too heavy."], "on_the_method": {"known_error": "We have no test on crystals of molecules or on bands as narrow as its electrons' and holes', whose masses depend strongly on the functional, and whose real carriers often hop as small polarons."}}, "run_times": {"this_property": ["r²SCAN+rVV10 single point with band energies, 6 runs (56 atoms, 20 k-points): from 11 s (bands at 2 k-points) to 86 s (bands at 320 k-points) on 16 vCPUs (Intel Xeon), summing to 4.5 min.", "BoltzTraP2, band interpolation and Boltzmann transport (56 atoms, 14 bands, 394 irreducible k-points): 5 s on 4 vCPUs (AMD EPYC).", "Together these used 73 vCPU-minutes."]}}